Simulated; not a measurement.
{"formula": "Tl3IF2", "space_group": "P2_1/m", "property": "band gap", "method": {"name": "HSE06, without phonons or spin–orbit coupling, but for the values that name the coupling", "program": "dft", "known_error": "In our tests on ten halides of Tl or Pb, HSE06 without spin–orbit coupling missed the measured gap by 0.3 eV on average, either way."}, "notes": ["HSE06's band edges were sought on its k-mesh, at points where the ground state's bands lie at or near their edges, and where its own levels pointed to a narrower gap. So a place that symmetry doesn't fix is usually taken from those bands, and is only rough.", "The change that spin–orbit coupling makes to the gap is from HSE06 made self-consistent with it.", "In our tests on five halides of Tl or Pb, HSE06's gap with the coupling was 0.4 to 1.0 eV narrower than the measured one.", "Coordinates of k are in the reciprocal axes of the conventional cell."], "structure": {"cell": {"a": 7.184, "b": 6.254, "c": 7.36, "beta": 99.54}, "sites": [["Tl", "2e", 0.1245, 0.25, 0.2902], ["Tl", "2e", 0.621, 0.25, 0.9534], ["Tl", "2e", 0.674, 0.25, 0.4397], ["I", "2e", 0.1254, 0.25, 0.8253], ["F", "4f", 0.4033, 0.0025, 0.3033]], "relaxed_in": "r²SCAN+rVV10", "starting_structure": "a calculated one from the Alexandria database"}, "values": {"band_gap_eV": 3.16, "gap_type": "indirect", "valence_top_at": "zone-boundary point k = (0.5, 0, −0.5)", "conduction_bottom_at": "near k = (0.24, 0, −0.06)", "least_direct_gap_eV": 3.41, "least_direct_gap_at": "zone-boundary point k = (0, 0, 0.5)", "band_gap_with_spin_orbit_eV": 2.79, "least_direct_gap_with_spin_orbit_eV": 2.91}, "ground_state": {"method": "r²SCAN+rVV10", "program": "dft", "energy_above_hull_meV_per_atom": 6, "band_gap_eV": 2.77, "band_gap_with_spin_orbit_eV": 2.4, "magnetic_order": "none"}, "run_times": {"this_property": ["HSE06 single point with band energies, 2 runs (12 atoms): 25 s (18 k-points, bands at 3 k-points) and 55 s (36 k-points, bands at 11 k-points) on 16 vCPUs (Intel Xeon).", "HSE06+SOC single point with band energies (12 atoms, 18 k-points, bands at 3 k-points): 96 s on 32 vCPUs (Intel Xeon).", "Together these used 73 vCPU-minutes."]}}